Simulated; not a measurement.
{"formula": "BaTi6O12", "space_group": "P-1", "property": "band gap and magnetic moments under pressure", "method": {"name": "r²SCAN+U (U = 1.4 eV on Ti), from cells of slightly less and more volume with the shape and atoms relaxed, at 0 K", "program": "dft", "known_error": "In our tests of r²SCAN on nine mostly stiff crystals without moments, the gap's dE/d ln V was on average 1.0 eV from the measured one and its dE/dP 7 meV per GPa, though a soft crystal's error per GPa can be many times that, and those tests say nothing of a magnet's slopes."}, "notes": ["The remaining notes are on the crystal's structure and ground state.", "r²SCAN+U can choose the wrong magnetic order, or give one to a crystal that really has none.", "A U can give moments to a compound with one d electron that really has none, as it does the metal SrVO₃, and VO₂, whose ions really pair.", "With a U, an order of the d orbitals can distort a crystal far more than it really does."], "caution": "The crystal's structure or ground state is in some doubt; see the notes after the results.", "values": {"gap_slope_with_pressure_meV_per_GPa": null, "gap_slope_with_log_volume_eV": null, "least_direct_gap_slope_with_log_volume_eV": null, "log_moment_slope_with_log_volume": null, "hydrostatic_bulk_modulus_GPa": null}, "structure": {"cell": {"a": 8.413, "b": 8.425, "c": 8.506, "alpha": 105.2, "beta": 107.41, "gamma": 115.56}, "sites": [["Ba", "2i", 0.2241, 0.2256, 0.0065], ["Ti", "2i", 0.0127, 0.5033, 0.1868], ["Ti", "2i", 0.1706, 0.9872, 0.4791], ["Ti", "2i", 0.1743, 0.3555, 0.5221], ["Ti", "2i", 0.3121, 0.8286, 0.8148], ["Ti", "2i", 0.3437, 0.8327, 0.1797], ["Ti", "2i", 0.4998, 0.6892, 0.5195], ["O", "2i", 0.127, 0.8254, 0.615], ["O", "2i", 0.1341, 0.1749, 0.6417], ["O", "2i", 0.1554, 0.8009, 0.2781], ["O", "2i", 0.1584, 0.8101, 0.9493], ["O", "2i", 0.1831, 0.5469, 0.7104], ["O", "2i", 0.1863, 0.1501, 0.3503], ["O", "2i", 0.189, 0.5467, 0.0515], ["O", "2i", 0.199, 0.4956, 0.3758], ["O", "2i", 0.4555, 0.1434, 0.6174], ["O", "2i", 0.464, 0.4985, 0.6431], ["O", "2i", 0.4857, 0.1269, 0.946], ["O", "2i", 0.4894, 0.1269, 0.2774]], "relaxed_in": "r²SCAN+U (U = 1.4 eV on Ti)", "starting_structure": "a calculated one from the Materials Project"}, "ground_state": {"method": "r²SCAN+U", "program": "dft", "energy_above_hull_meV_per_atom": 0, "band_gap_eV": 0.63, "magnetic_order": "ferromagnetic"}, "notes_on_the_results": {"notes": ["Under pressure the cell's shape doesn't follow smoothly, so the numbers that follow may be far off, and don't count as results. With 2% less and more volume (steps of 0.02 in ln V), and the shape and atoms relaxed, in the same magnetic order, the pressure changes by +2.41 and −2.54 GPa, which is a bulk modulus of 124 GPa. Each 1% of volume changes a by 0.52%, b by 0.50% and c by 0.14%, and the angles too. The r²SCAN+U gap changes by −34 meV when squeezed and by +51 meV when stretched. Those make no single slope, as the bottom of the conduction bands moves to another k-point when squeezed. The squeezed side alone gives a dE/d ln V of 1.72 eV and the stretched side 2.55, and neither counts as a result. The least direct gap is given no slope, since the cell folds the bands of a smaller one. The integral of the spin density's size, which is 0.12 μB per atom, changes by +0.12% when squeezed and by −0.08% when stretched, so d ln m/d ln V is −0.05. The net moment doesn't change.", "The remaining notes are on the crystal's structure and ground state.", "The crystal's relaxation began in space group I4/m with 38 atoms in the primitive cell, and didn't keep that symmetry."]}, "run_times": {"this_property": ["r²SCAN+U relaxation in a fixed cell, 11 runs (38 atoms, 120 k-points, spin-polarised): from 1.9 min (1 step) to 8.8 min (9 steps) on 16 vCPUs (AMD EPYC), summing to 74 min.", "r²SCAN+U single point with band energies, 3 runs (38 atoms, 120 k-points, spin-polarised): from 76 s (bands at 39 k-points) to 94 s (bands at 41 k-points) on 16 vCPUs (AMD EPYC), summing to 4.3 min.", "Together these used 21 vCPU-hours."]}}